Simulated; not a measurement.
{"formula": "CaCu2Zn", "space_group": "P6_3/mmc", "property": "relaxed structure and formation energy", "method": {"name": "r²SCAN", "program": "dft", "known_error": "On alloys and other crystals with few anions or none in our tests, it missed measured formation enthalpies by 0.05 eV per atom and volumes by 1.5% on average. Its competing phases and elements may have used any of our builds. Put on one zero, their energies agreed within 0.13 meV per atom in nine of ten, but about one magnetic run in fifty ended in another state."}, "notes": ["A learned potential took the relaxation's first steps, and DFT finished it. No distortion of lower symmetry was looked for, except any that an order of spins or orbitals brings, so the crystal may be unstable against one.", "The hull is built from a list of measured and predicted phases of these elements, in the same method. Most of those were relaxed by a learned potential and then loosely by DFT, which in a few left the potential's cell as it was.", "In our tests the cohesive energies of 22 transition metals missed by 0.4 eV per atom on average, and a compound carries its elements' errors in proportion.", "The states at the Fermi level are averaged over about 0.1 eV.", "The formation energy is relative to fcc Ca, fcc Cu and hcp Zn."], "values": {"formation_energy_eV_per_atom": -0.177, "energy_above_hull_meV_per_atom": 15, "cohesive_energy_eV_per_atom": 3.01, "band_gap_eV": 0.0, "states_at_fermi_level_per_eV_per_atom": 0.41, "unenhanced_sommerfeld_coefficient_mJ_per_K2_per_mol_of_atoms": 0.97, "density_g_per_cm3": 5.17, "volume_Å3_per_atom": 18.69, "magnetic_order": "none", "dimensions_of_bonding": 3, "is_polar": false, "nearest_neighbours_Å": {"Cu–Zn": 2.45, "Ca–Cu": 2.85}, "neighbours": {"Ca": "8 Cu (2 at 2.85 and 6 at 3.18 Å) and 6 Zn at 3.45 Å", "Cu": "3 Zn at 2.45 Å, 3 Cu at 2.55 Å and 4 Ca (1 at 2.85 and 3 at 3.18 Å)", "Zn": "6 Cu at 2.45 Å and 6 Ca at 3.45 Å [distorted icosahedron]"}, "lowest_mixture_of_other_formulas": [{"formula": "CaCu5", "space_group": "P6/mmm", "share_of_atoms": 0.5, "formation_energy_eV_per_atom": -0.115, "structure_is_from": "the Materials Project"}, {"formula": "CaZn2", "space_group": "Imma", "share_of_atoms": 0.312, "formation_energy_eV_per_atom": -0.318, "structure_is_from": "the Materials Project"}, {"formula": "Ca3Cu4Zn2", "space_group": "C2/m", "share_of_atoms": 0.188, "formation_energy_eV_per_atom": -0.188, "structure_is_from": "OQMD"}], "energy_above_that_mixture_meV_per_atom": 15}, "structure": {"cell": {"a": 4.195, "c": 9.81}, "sites": [["Ca", "2c", "1/3", "2/3", 0.25], ["Cu", "4f", "1/3", "2/3", 0.5402], ["Zn", "2a", 0, 0, 0]], "relaxed_in": "r²SCAN", "before_relaxation": {"source": "a calculated one from the Alexandria database", "space_group": "P6_3/mmc", "cell": {"a": 4.241, "c": 9.881}, "sites": [["Ca", "2c", "1/3", "2/3", 0.25], ["Cu", "4f", "1/3", "2/3", 0.5446], ["Zn", "2a", 0, 0, 0]]}}, "notes_on_the_results": {"notes": ["Another structure of this formula, one from Alexandria in space group R-3m, lies 5 meV per atom above the crystal, which counts as a tie, and has nearly the same volume.", "No lower state came from starting with parallel spins."]}, "run_times": {"relaxation_and_ground_state": ["The learned potential PET-MAD, first guess at the structure, which DFT may not use (8 atoms): 12 s on 4 vCPUs (AMD EPYC).", "r²SCAN single point, 5 runs (8 atoms): from 6 s (324 k-points, light settings) to 11 s (324 k-points, spin-polarised, light settings) on 4 vCPUs, summing to 44 s.", "r²SCAN relaxation (8 atoms, 324 k-points, 5 steps): 16 s on 4 vCPUs (AMD EPYC).", "r²SCAN relaxation (8 atoms, 720 k-points, 4 steps): 14 s on 16 vCPUs (AMD EPYC).", "r²SCAN single point with band energies (8 atoms, 400 k-points, bands at 138 k-points): 18 s on 4 vCPUs (Intel Xeon).", "Together these used 9.7 vCPU-minutes."]}}